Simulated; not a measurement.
{"formula": "Sr2SnSbP", "space_group": "P2_1/m", "property": "Seebeck coefficient against doping and temperature", "of": {"carriers": "electrons"}, "method": {"name": "Boltzmann equation at a constant relaxation time, on HSE06's bands with spin–orbit coupling, as our own script fitted them to its levels and r²SCAN's", "program": "The DFT code and BoltzTraP2 26.3.1", "known_error": "In our tests on 16 doped crystals with gaps under 1 eV in r²SCAN, it missed 66 measured coefficients by 20 μV/K in the median, and nine in ten by under 70. Our checks add no k-points between the lines that a note describes, so a value can occasionally be off by several times what they show, above all where many bands cross near an edge, as in a supercell."}, "notes": ["Each mass is that of one parabolic band with as many electrons and the same conductivity or Seebeck coefficient. Those are of the electrons alone, and count the undoped crystal's own among them.", "The values without an axis are for grains of all orientations side by side. In so low a symmetry the axes are the conductivity's principal ones, which are found anew at each doping and temperature.", "While one sign of carrier conducts, the coefficient depends on how the relaxation time changes with energy, and not on its length. The second set of values has scattering in proportion to the density of states, which in doped crystals missed measurements by more, nearly always falling short, and sometimes had the wrong sign.", "Doping only moves the Fermi level in the static crystal's bands, which is crude at 10²¹ per cm³. Phonon drag and polarons are left out, and whether the crystal can be so doped or so heated isn't calculated.", "The remaining notes are on the crystal's structure and ground state.", "Without spin–orbit coupling, a narrow gap in r²SCAN+rVV10 of a compound of Sb, Te, Hg or Tl can be too wide as well as too narrow."], "caution": "Some of these results are doubtful; see the notes after them.", "values": {"net_doping_per_cm3": [1e+18, 1e+19, 1e+20, 1e+21], "seebeck_coefficient_microvolt_per_K": {"300 K": [-329, -149, -43, -45], "600 K": [-425, -235, -99, -77], "900 K": [-453, -311, -163, -100]}, "seebeck_coefficient_with_scattering_by_density_of_states_microvolt_per_K": {"300 K": [-282, -108, -13, 4], "600 K": [-368, -178, -28, 53], "900 K": [-407, -230, -61, 53]}, "seebeck_coefficient_by_axis_microvolt_per_K": {"best conducting": {"300 K": [-330, -150, -44, -43], "600 K": [-427, -237, -101, -75], "900 K": [-465, -313, -163, -99]}, "second": {"300 K": [-327, -146, -36, -50], "600 K": [-419, -228, -92, -81], "900 K": [-431, -302, -156, -101]}, "third": {"300 K": [-330, -149, -41, -46], "600 K": [-427, -237, -110, -76], "900 K": [-422, -322, -181, -98]}}, "conductivity_over_relaxation_time_1e18_per_ohm_m_s": {"300 K": [0.14, 1.3, 11, 51], "600 K": [0.13, 1.2, 10, 48], "900 K": [0.13, 1.1, 8.5, 44]}, "conductivity_over_relaxation_time_by_axis_1e18_per_ohm_m_s": {"best conducting": {"300 K": [0.28, 2.8, 24, 100], "600 K": [0.26, 2.6, 22, 99], "900 K": [0.27, 2.2, 18, 92]}, "second": {"300 K": [0.097, 0.93, 7.0, 32], "600 K": [0.087, 0.84, 6.4, 30], "900 K": [0.087, 0.69, 5.3, 27]}, "third": {"300 K": [0.033, 0.32, 2.7, 17], "600 K": [0.031, 0.3, 2.5, 15], "900 K": [0.034, 0.26, 2.2, 13]}}, "undoped_seebeck_coefficient_microvolt_per_K": {"600 K": -528, "900 K": -362}, "undoped_seebeck_coefficient_with_scattering_by_density_of_states_microvolt_per_K": {"600 K": -702, "900 K": -471}, "undoped_seebeck_coefficient_by_axis_microvolt_per_K": {"best conducting": {"600 K": -594, "900 K": -412}, "second": {"600 K": -423, "900 K": -267}, "third": {"600 K": -329, "900 K": -249}}, "undoped_conductivity_over_relaxation_time_1e18_per_ohm_m_s": {"600 K": 0.0025, "900 K": 0.059}, "undoped_conductivity_over_relaxation_time_by_axis_1e18_per_ohm_m_s": {"best conducting": {"600 K": 0.005, "900 K": 0.12}, "second": {"600 K": 0.0018, "900 K": 0.042}, "third": {"600 K": 0.00073, "900 K": 0.017}}, "undoped_carriers_of_each_sign_per_cm3": {"600 K": 1.7e+16, "900 K": 4.6e+17}, "fermi_level_above_the_conduction_band_bottom_eV": {"300 K": [-0.03, 0.05, 0.25, 0.49], "600 K": [-0.12, 0.01, 0.22, 0.48], "900 K": [-0.24, -0.06, 0.17, 0.45]}, "conductivity_mass_in_electron_masses": {"300 K": [0.2, 0.21, 0.25, 0.56], "600 K": [0.22, 0.23, 0.28, 0.59], "900 K": [0.26, 0.27, 0.33, 0.64]}, "seebeck_mass_in_electron_masses": {"300 K": [0.28, 0.28, 0.31, 1.5], "600 K": [0.29, 0.3, 0.39, 1.3], "900 K": [0.36, 0.37, 0.5, 1.2]}, "highest_power_factor_over_relaxation_time_1e10_W_per_m_K2_s": {"300 K": 11, "600 K": 28, "900 K": 44}, "doping_at_that_power_factor_per_cm3": {"300 K": 8e+20, "600 K": 9e+20, "900 K": 9e+20}, "seebeck_coefficient_at_that_power_factor_microvolt_per_K": {"300 K": -50, "600 K": -80, "900 K": -104}, "with_a_coefficient_of_at_least_100_microvolt_per_K": {"highest_power_factor_over_relaxation_time_1e10_W_per_m_K2_s": {"300 K": 3.0, "600 K": 10}, "doping_at_that_power_factor_per_cm3": {"300 K": 1e+19, "600 K": 1e+20}, "seebeck_coefficient_at_that_power_factor_microvolt_per_K": {"300 K": -127, "600 K": -100}}, "gap_of_these_bands_eV": 0.83}, "structure": {"cell": {"a": 7.057, "b": 4.437, "c": 11.071, "beta": 107.01}, "sites": [["Sr", "2e", 0.1554, 0.25, 0.3721], ["Sr", "2e", 0.7778, 0.25, 0.0128], ["Sn", "2e", 0.3347, 0.25, 0.7797], ["Sb", "2e", 0.6598, 0.25, 0.3852], ["P", "2e", 0.9901, 0.25, 0.8208]], "relaxed_in": "r²SCAN+rVV10", "starting_structure": "a calculated one from the Alexandria database"}, "ground_state": {"method": "r²SCAN+rVV10", "program": "dft", "energy_above_hull_meV_per_atom": 66, "magnetic_order": "none"}, "notes_on_the_results": {"notes": ["The bands are r²SCAN's, corrected by a fit to HSE06's own levels at 38 k-points. Near the edges the fit misses a point that is left out of it by about 3 meV, on average.", "The bands have a gap of 0.83 eV, against a gap of 0.64 eV in r²SCAN with spin–orbit coupling. HSE06 was made self-consistent on a thin k-mesh, which can widen a narrow gap by about 0.05 eV.", "Within 0.3 eV of their bottom, the conduction bands have minima at the zone-boundary point k = (0.5, 0, 0) (one valley). Here k is in the reciprocal axes of the conventional cell. Valleys with a barrier of under 15 meV between them count as one. Where two bands cross, the interpolation can make the crossing look like a valley.", "The sums count the calculated bands' states within 1.2 eV of the band edges, with BoltzTraP2's limit on the Fermi function's argument (fd._FD_XMAX) set to 60. For the second set, our script finds the mean squared velocity at each energy in bins of 0.005 meV, on up to eight randomly shifted k-meshes.", "BoltzTraP2 interpolated the bands from 1,710 k-points that symmetry leaves distinct, and misses further points near the edges by about 1 meV. The crystal's lattice planes lie up to 10.6 Å apart, so each k-point near a band edge was put on a line of 16 across the zone, at right angles to those planes. As a check, the sums were repeated with lines of half as many, and with a Fourier series that is smoother from one line to the next, each time with other random shifts. That changes the given tables of Seebeck coefficients and conductivities by 2% or less, with a coefficient's size taken as at least 86 μV/K and at most 500.", "The undoped crystal's own electrons and holes change the coefficient by 10 μV/K or more up to 10¹⁸ per cm³ at 900 K, and the second set's often at heavier doping and lower temperature too. Those values hang on the gap, and on giving electrons and holes the same relaxation time.", "The undoped values hang on the gap, and the coefficient above all on the assumption that electrons and holes have the same relaxation time. At 600 K they hold only for a perfect crystal, since a real one's defects can outnumber so few carriers. At 300 K so few carriers cross the gap that they aren't given.", "The highest power factor is sought among the dopings of 10¹⁷ to 10²¹ per cm³ that give the coefficient the carriers' own sign, and leave the Fermi level within 0.5 eV of the gap. At 300 and 600 K its coefficient is under 100 μV/K in size, so the carriers' own conduction of heat would leave a poor thermoelectric."]}, "run_times": {"this_property": ["r²SCAN single point, 2 runs (10 atoms): 10 s (36 k-points) and 17 s (120 k-points) on 4 vCPUs (AMD EPYC).", "r²SCAN single point with band energies, 2 runs (10 atoms, 72 k-points): 10 s (bands at 50 k-points) and 14 s (bands at 125 k-points) on 16 vCPUs (AMD EPYC).", "r²SCAN+SOC single point with band energies, 8 runs (10 atoms, 60 k-points): from 7 s (bands at 6 k-points) to 2.4 min (bands at 101 k-points) on 16 vCPUs, summing to 7.0 min.", "Gaussian-process model of a hybrid's correction to the bands, 3 runs: 1 to 2 s each on 4 vCPUs (Intel Xeon), summing to 5 s.", "HSE06+SOC single point with band energies, 2 runs (10 atoms, 12 k-points, light settings): 1.8 min (bands at 14 k-points) and 2.3 min (bands at 18 k-points) on 16 vCPUs (Intel Xeon).", "r²SCAN+SOC single point with band energies, 10 runs (10 atoms, 60 k-points): from 58 s to 3.0 min (both of those: bands at 130 k-points) on 16 vCPUs (Intel Xeon), summing to 20 min.", "BoltzTraP2, band interpolation and Boltzmann transport, 3 runs (10 atoms, 9 bands): from 38 s to 80 s (both of those: 1,710 irreducible k-points) on 4 vCPUs (AMD EPYC), summing to 2.6 min.", "BoltzTraP2, band interpolation and search for valleys (10 atoms, 9 bands, 418 irreducible k-points): 14 s on 4 vCPUs (AMD EPYC).", "Together these used 8.7 vCPU-hours."]}}